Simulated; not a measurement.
{"formula": "Ti5Co4Rh", "space_group": "P4/mmm", "property": "relaxed structure and formation energy", "method": {"name": "r²SCAN", "program": "dft", "known_error": "On magnetic metals in our tests, it missed measured formation enthalpies by 0.08 eV per atom and volumes by 2% on average. Its competing phases and elements may have used any of our builds. Put on one zero, their energies agreed within 0.13 meV per atom in nine of ten, but about one magnetic run in fifty ended in another state."}, "notes": ["A learned potential took the relaxation's first steps, and DFT finished it. No distortion of lower symmetry was looked for, except any that an order of spins or orbitals brings, so the crystal may be unstable against one.", "The hull is built from a list of measured and predicted phases of these elements, in the same method. Most of those were relaxed by a learned potential and then loosely by DFT, which in a few left the potential's cell as it was.", "In our tests the cohesive energies of 22 transition metals missed by 0.4 eV per atom on average, and a compound carries its elements' errors in proportion.", "The states at the Fermi level are averaged over about 0.1 eV.", "A label such as Ti1 counts that element's sites, in the structure's order.", "The formation energy is relative to ω-Ti (lower in r²SCAN than its usual form), ferromagnetic fcc Co (lower in r²SCAN than its usual form) and fcc Rh.", "Our list of phases has no other structure of this formula, so none was compared.", "r²SCAN puts the magnetic metals Cr, Fe and Co too low in energy beside many of their compounds, so one that has been made can seem unstable, most of all where that element is among its competing phases. In our tests, the formation energies of CoSb, Co₂P, Zr₂Co, HfCo₂, FeGe, FeSi and Cr₃Si lay about 0.1 to 0.2 eV per atom above measured ones, but those of Pt's alloys with Cr or Fe (CrPt₃, FePt, FePt₃ and Fe₃Pt) lay about as far below.", "r²SCAN can give a metal moments that are too large, or that the real one lacks, and can choose the wrong order."], "caution": "Some of these results are doubtful; see the notes after them.", "values": {"formation_energy_eV_per_atom": -0.489, "energy_above_hull_meV_per_atom": 1, "cohesive_energy_eV_per_atom": 5.27, "band_gap_eV": 0.0, "states_at_fermi_level_per_eV_per_atom": 0.58, "unenhanced_sommerfeld_coefficient_mJ_per_K2_per_mol_of_atoms": 1.37, "density_g_per_cm3": 7.04, "volume_Å3_per_atom": 13.64, "magnetic_order": "antiferromagnetic", "kind_of_order_is_decided_in_this_method": false, "net_moment_μB_per_formula_unit": 0.0, "dimensions_of_bonding": 3, "is_polar": false, "nearest_neighbours_Å": {"Ti–Co": 2.58, "Ti–Rh": 2.68}, "neighbours": {"Ti1": "8 Co at 2.59 Å and 6 Ti (2 at 2.98 and 4 at 3.00 Å)", "Ti2": "8 Co at 2.60 Å and 6 Ti (2 at 2.98 and 4 at 3.00 Å)", "Ti3": "4 Co at 2.58 Å, 4 Rh at 2.68 Å and 6 Ti (1 at 2.98, 4 at 3.00 and 1 at 3.27 Å)", "Co1": "8 Ti (4 at 2.59 and 4 at 2.60 Å) and 6 Co (1 at 2.97, 4 at 3.00 and 1 at 3.01 Å)", "Co2": "8 Ti (4 at 2.58 and 4 at 2.60 Å), 5 Co (4 at 3.00 and 1 at 3.01 Å) and 1 Rh at 3.10 Å", "Rh": "8 Ti at 2.68 Å, 4 Rh at 3.00 Å and 2 Co at 3.10 Å"}, "lowest_mixture_of_other_formulas": [{"formula": "TiCo", "space_group": "Pm-3m", "share_of_atoms": 0.8, "formation_energy_eV_per_atom": -0.408, "structure_is_from": "the Materials Project"}, {"formula": "TiRh", "space_group": "Cmcm", "share_of_atoms": 0.2, "formation_energy_eV_per_atom": -0.814, "structure_is_by_analogy": true}], "energy_above_that_mixture_meV_per_atom": 1}, "structure": {"cell": {"a": 2.995, "c": 15.197}, "sites": [["Ti", "1a", 0, 0, 0], ["Ti", "2g", 0, 0, 0.1963], ["Ti", "2g", 0, 0, 0.3924], ["Co", "2h", 0.5, 0.5, 0.0976], ["Co", "2h", 0.5, 0.5, 0.2958], ["Rh", "1d", 0.5, 0.5, 0.5]], "relaxed_in": "r²SCAN", "before_relaxation": {"source": "a calculated one from the Alexandria database", "space_group": "P4/mmm", "cell": {"a": 2.965, "c": 15.313}, "sites": [["Ti", "1a", 0, 0, 0], ["Ti", "2g", 0, 0, 0.194], ["Ti", "2g", 0, 0, 0.3888], ["Co", "2h", 0.5, 0.5, 0.0959], ["Co", "2h", 0.5, 0.5, 0.2904], ["Rh", "1d", 0.5, 0.5, 0.5]]}}, "notes_on_the_results": {"notes": ["The magnetic order is undecided, since the lowest states are too close to rank with confidence."]}, "run_times": {"relaxation_and_ground_state": ["The learned potential PET-OMat, first guess at the structure, which DFT may not use (10 atoms): 15 s on 4 vCPUs (AMD EPYC).", "r²SCAN single point, 11 runs (10 atoms): from 13 s (64 k-points, spin-polarised) to 39 s (324 k-points, spin-polarised, light settings) on 4 vCPUs (AMD EPYC), summing to 4.9 min.", "r²SCAN single point, 23 runs (spin-polarised): from 13 s (20 atoms, 196 k-points, light settings) to 75 s (40 atoms, 128 k-points, light settings) on 16 vCPUs (AMD EPYC), summing to 8.6 min.", "r²SCAN relaxation, 4 runs (spin-polarised): from 16 s (10 atoms, 324 k-points, 5 steps) to 37 s (20 atoms, 140 k-points, 5 steps) on 16 vCPUs (AMD EPYC), summing to 1.8 min.", "r²SCAN single point with band energies (20 atoms, 338 k-points, bands at 126 k-points, spin-polarised): 58 s on 16 vCPUs (AMD EPYC).", "Together these used 3.4 vCPU-hours."]}}